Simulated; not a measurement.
{"formula": "Bi2AsS2", "space_group": "C2/m", "property": "point defect", "of": {"defect": "interstitial H"}, "method": {"name": "HSE06 supercell at one k-point, with the atoms held where r²SCAN+rVV10 left them after a search in PBEsol, and corrected for its size", "program": "VASP 6.6.1, with our DFT code for the band gap and the permittivities, and pydefect 0.10.1 for the correction", "known_error": "Hydrogen's levels were 0.09 eV from measured ones on average in eight semiconductors."}, "notes": ["Only its likeliest places were calculated, so a lower one may have been missed. Only the nearest neighbours are listed, so longer bonds may be left out.", "A shallow level's depth isn't the hybrid's own, since the model takes its mass and permittivity from the study in r²SCAN.", "The remaining notes are on the crystal's structure and ground state.", "Without spin–orbit coupling, the gap in r²SCAN+rVV10 of a compound of Pb, Bi or Po can be far wider than the real one, as it is in PbTe and Bi₂Te₃.", "With spin–orbit coupling a gap in r²SCAN+rVV10 is usually too narrow, so it needn't be nearer the real one than the gap without."], "caution": "Some of these results are doubtful; see the notes after them.", "values": {"host_band_gap_eV": 0.68, "stable_charges": [1, 0], "transition_levels": [{"charges": "+1/0", "above_valence_band_eV": 0.68, "below_conduction_band_eV": 0.0, "kind": "shallow donor"}]}, "structure": {"cell": {"a": 10.841, "b": 4.057, "c": 12.699, "beta": 112.94}, "sites": [["Bi", "4i", 0.087, 0, 0.3975], ["Bi", "4i", 0.2736, 0, 0.8331], ["As", "4i", 0.1152, 0, 0.0088], ["S", "4i", 0.3317, 0, 0.4211], ["S", "4i", 0.4737, 0, 0.7634]], "relaxed_in": "r²SCAN+rVV10", "starting_structure": "a calculated one, made by putting other elements into a structure from the Materials Project or the Crystallography Open Database and relaxing it with the learned potential PET-OMat"}, "ground_state": {"method": "r²SCAN+rVV10", "program": "our DFT code", "energy_above_hull_meV_per_atom": 15, "magnetic_order": "none"}, "notes_on_the_results": {"notes": ["Charges from +1 to −1 were calculated, in a supercell of 50 atoms whose images lie 10.8 Å apart. There, at one mean-value k-point, away from Γ, VASP relaxed 16 defect structures with PBEsol, and then, with r²SCAN+rVV10, the best at each charge that the defect held. A relaxation stops, often at its first step in the second functional, once it is predicted to gain under 4 meV more in the first or 8 meV in the second, and that gain is counted. One that runs out of steps may have up to 50 meV left. The size correction (after Kumagai and Oba) uses a static permittivity of 17 to 65 by axis, from our DFT code's perturbation theory with r²SCAN. That functional gives this crystal a direct gap of only 0.53 eV, so the permittivity is a rough one, from a coarse k-mesh that avoids the points of high symmetry.", "VASP then ran HSE06 on three of the defect's structures and on the perfect cell, with the atoms held. Those are the states that were stable in r²SCAN or might become so, and the hybrid hasn't tested any other charge. The valence-band top is the perfect cell's highest level, moved by r²SCAN's step from its k-point to the true top, and the gap of 0.7 eV is HSE06's by our DFT code. Spin–orbit coupling is left out, and may narrow that gap by up to about 1 eV.", "As the Fermi level rises through the gap, the defect's charge goes from +1 to 0. (+1/0) is shallow: no deeper state of its electron was found, and a hydrogen-like model with a calculated band mass of 0.28 free-electron masses binds it by under 0.01 eV. No negative state was found to be stable in the gap (though the crossing (+1/−1) lies only 0.30 eV inside the conduction band).", "Counting from the valence-band top, the study from r²SCAN+rVV10's energies, in the same gap, has (+1/0) shallow, under 0.01 eV from the conduction-band bottom by a hydrogen-like model.", "At a charge of +1, it has 1 S at 1.36 Å.", "In HSE06 some of the charge is in a band at a charge of 0, so that state is left out.", "These further numbers aren't settled. A state at a charge of 0 isn't counted, since some of the charge is in a band. If it is counted, then by HSE06's own states, at +1, 0 and −1, (+1/0) lies 0.36 eV inside the conduction band. The energy of so spread an electron depends on the cell. At its one k-point, the perfect crystal's lowest empty level lies 0.57 eV above the conduction-band bottom, and the electron gains up to 0.10 eV by exchange with itself."]}, "run_times": {"this_property": ["Our DFT code, r²SCAN single point, 2 runs (10 atoms): 8 s (36 k-points) and 12 s (180 k-points) on 4 vCPUs (Intel Xeon).", "Our DFT code, r²SCAN single point with band energies, 3 runs (10 atoms): from 14 s (100 k-points, bands at 4 k-points) to 22 s (108 k-points, bands at 39 k-points) on 4 vCPUs, summing to 58 s.", "Our DFT code, HSE06 single point with band energies (10 atoms, 100 k-points, bands at 5 k-points): 4.3 min on 16 vCPUs (AMD EPYC).", "Our DFT code, r²SCAN DFPT permittivity and Born charges with their ground state (10 atoms, 40 k-points): 2.0 min on 16 vCPUs (AMD EPYC).", "Our DFT code, r²SCAN DFPT Γ-point phonons with their ground state (10 atoms, 40 k-points): 7.0 min on 16 vCPUs (AMD EPYC).", "pydefect, finite-size charge corrections, 18 runs: 2 to 4 s each on 4 vCPUs (AMD EPYC), summing to 40 s.", "Its runs, timed or not, include those on the perfect crystal, and the semilocal search for the defect's structures."]}}